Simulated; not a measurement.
{"formula": "Na2Pd(NO2)4", "space_group": "Pna2_1", "property": "band gap under pressure", "method": {"name": "r²SCAN, from cells of slightly less and more volume with the shape and atoms relaxed, at 0 K", "program": "dft", "known_error": "In our tests of r²SCAN on nine mostly stiff crystals without moments, the gap's dE/d ln V was on average 1.0 eV from the measured one and its dE/dP 7 meV per GPa, though a soft crystal's error per GPa can be many times that."}, "notes": ["The remaining notes are on the crystal's structure and ground state.", "In our tests on compounds of Rh, Ir, Pd, Pt or Au with oxygen or a halogen, the gap in r²SCAN was typically 30 to 50% narrower than HSE06's, which may itself be too wide."], "values": {"gap_slope_with_pressure_meV_per_GPa": -68.4, "gap_slope_with_log_volume_eV": 1.75, "least_direct_gap_slope_with_log_volume_eV": 2.46, "hydrostatic_bulk_modulus_GPa": 25.5}, "structure": {"cell": {"a": 15.305, "b": 4.569, "c": 11.223}, "sites": [["Na", "4a", 0.0849, 0.2259, 0], ["Na", "4a", 0.1668, 0.7316, 0.3489], ["Pd", "4a", 0.1243, 0.5002, 0.6741], ["N", "4a", 0.0018, 0.4181, 0.7342], ["N", "4a", 0.1021, 0.217, 0.5355], ["N", "4a", 0.1472, 0.7784, 0.814], ["N", "4a", 0.2466, 0.5902, 0.6155], ["O", "4a", 0.0085, 0.7186, 0.3285], ["O", "4a", 0.0561, 0.0001, 0.5551], ["O", "4a", 0.0629, 0.5046, 0.177], ["O", "4a", 0.1155, 0.7348, 0.914], ["O", "4a", 0.1375, 0.2478, 0.4369], ["O", "4a", 0.1904, 1.0021, 0.7949], ["O", "4a", 0.1885, 0.0057, 0.1708], ["O", "4a", 0.2436, 0.2437, 0.0256]], "relaxed_in": "r²SCAN", "starting_structure": "a measured one from the Crystallography Open Database"}, "ground_state": {"method": "r²SCAN", "program": "dft", "energy_above_hull_meV_per_atom": 88, "band_gap_eV": 2.25, "magnetic_order": "none"}, "notes_on_the_results": {"notes": ["With 2% less and more volume (steps of 0.02 in ln V), and the shape and atoms relaxed, the pressure changes by +0.54 and −0.48 GPa, which is a bulk modulus of 25.5 GPa. Each 1% of volume changes a by 0.29%, b by 0.57% and c by 0.14%.", "The r²SCAN gap changes by −36 meV when squeezed and by +34 meV when stretched, so dE/d ln V is 1.75 eV and dE/dP is −68.4 meV per GPa.", "The least direct gap changes by −50 meV when squeezed and by +48 meV when stretched, so its dE/d ln V is 2.46 eV and its dE/dP is −96.3 meV per GPa."]}, "run_times": {"this_property": ["r²SCAN relaxation in a fixed cell, 6 runs (60 atoms, 60 k-points): from 52 s to 3.4 min (both of those: 6 steps) on 16 vCPUs, summing to 12 min.", "r²SCAN single point with band energies, 3 runs (60 atoms, 12 k-points, bands at 15 k-points): 16 to 32 s each on 16 vCPUs, summing to 77 s.", "Together these used 3.5 vCPU-hours."]}}